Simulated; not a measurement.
{"formula": "Ga2GeTe4", "space_group": "I-4", "property": "spin–orbit splittings at the band edges", "method": {"name": "r²SCAN with spin–orbit coupling", "program": "dft", "known_error": "In our tests on 11 semiconductors with no atom heavier than tellurium, r²SCAN's split-off energies were typically 5% under the measured ones (in Carrier and Wei, arXiv:cond-mat/0403409), while its gaps are usually too narrow, and its spin splittings have had only one test against measurement (Sakano et al., arXiv:1205.3005)."}, "notes": ["The bands, and so the gap, were made self-consistent with spin–orbit coupling, with no atom moved.", "Coordinates of k are in the reciprocal axes of the conventional cell."], "caution": "The crystal's structure or ground state is in some doubt; see the notes after the results.", "values": {"r²SCAN_gap_without_the_coupling_eV": 0.3, "r²SCAN_gap_with_the_coupling_eV": 0.3, "valence_top_at": "near k = (0.03, 0.4, 0.01)", "conduction_bottom_at": "zone-boundary point k = (0, 0, 1)", "valence_spin_splitting_meV": 88, "conduction_spin_splitting_meV": 0, "conduction_spin_splitting_coefficient_α_eV_Å": "under 0.05"}, "structure": {"cell": {"a": 6.429, "c": 11.164}, "sites": [["Ga", "2a", 0, 0, 0], ["Ga", "2c", 0, 0.5, 0.25], ["Ge", "2b", 0, 0, 0.5], ["Te", "8g", 0.2245, 0.2378, 0.8591]], "relaxed_in": "r²SCAN+rVV10", "starting_structure": "a calculated one from the Open Quantum Materials Database"}, "ground_state": {"method": "r²SCAN+rVV10", "program": "dft", "energy_above_hull_meV_per_atom": 109, "magnetic_order": "none"}, "notes_on_the_results": {"notes": ["Without the coupling, neither edge is a threefold level that lies clear of the other bands, so no split-off energy is given.", "Spins at the valence edge: the band's two branches lie 88 meV apart. The edge is a valley away from the k-points at which time reversal makes them meet, so it has no linear coefficient. Of such points the band comes nearest to the edge at the zone-boundary point k = (0.5, 0, 0.5), 16 meV lower, near which its branches part by 2αk, with α of 0.32 eV Å roughly along [3 3 −1], 0.20 roughly along [1 −2 −1], and 0.15 at right angles to both.", "Spins at the conduction edge: the band's two branches lie within 1 meV of each other. Near the zone-boundary point k = (0, 0, 1) they have no splitting that is linear in k, or one with a coefficient under 0.05 eV Å. The fit gives about 0.045, which is too small to be resolved here.", "The remaining notes are on the crystal's structure and ground state.", "In r²SCAN+rVV10, a gap as narrow as this crystal's is often half the real one, or less."]}, "run_times": {"this_property": ["r²SCAN single point, 2 runs (7 atoms): 6 s (36 k-points) and 12 s (200 k-points) on 4 vCPUs (AMD EPYC).", "r²SCAN single point with band energies, 2 runs (7 atoms, 5×5×5 k-mesh): 12 s (bands at 34 k-points) and 23 s (bands at 88 k-points) on 4 vCPUs (AMD EPYC).", "r²SCAN+SOC single point with band energies (7 atoms, 75 k-points, with a search for the band edges over many further k-points): 26 s on 16 vCPUs (AMD EPYC).", "Together these used 10 vCPU-minutes."]}}